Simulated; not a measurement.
{"formula": "CoNi4", "space_group": "R-3m", "property": "magnetic moments under pressure", "method": {"name": "r²SCAN, from cells of slightly less and more volume with the shape and atoms relaxed, at 0 K", "program": "dft", "known_error": "In our tests of r²SCAN on three strongly magnetic metals, the net moment's fall with pressure was within 12% of the measured one in two of them, but three times too small in YFe₂, and in 29 crystals whose d ln m/d ln V was 1 or more, another meta-GGA found no magnetic order in half, and typically differed by a factor of two in the rest."}, "notes": ["The remaining notes are on the crystal's structure and ground state.", "r²SCAN puts the magnetic metals Cr, Fe and Co too low in energy beside many of their compounds, so one that has been made can seem unstable, most of all where that element is among its competing phases.", "r²SCAN can give a metal moments that are too large, or that the real one lacks, and can choose the wrong order."], "structure": {"cell": {"a": 2.456, "c": 30.306}, "sites": [["Co", "3a", 0, 0, 0], ["Ni", "6c", 0, 0, 0.1998], ["Ni", "6c", 0, 0, 0.4]], "relaxed_in": "r²SCAN", "starting_structure": "a calculated one from the Alexandria database"}, "values": {"log_moment_slope_with_log_volume": 0.67, "hydrostatic_bulk_modulus_GPa": 220}, "ground_state": {"method": "r²SCAN", "program": "dft", "energy_above_hull_meV_per_atom": 14, "magnetic_order": "ferromagnetic"}, "notes_on_the_results": {"notes": ["With 2% less and more volume (steps of 0.02 in ln V), and the shape and atoms relaxed, in the same magnetic order, the pressure changes by +4.60 and −4.19 GPa, which is a bulk modulus of 220 GPa. Each 1% of volume changes a by 0.33% and c by 0.34%.", "The integral of the spin density's size, which is 1.15 μB per atom, changes by −1.42% when squeezed and by +1.25% when stretched, so d ln m/d ln V is 0.67. The net moment changes by −0.056 and +0.047 μB per formula unit."]}, "run_times": {"this_property": ["r²SCAN relaxation in a fixed cell, 5 runs (5 atoms, 1,600 k-points, spin-polarised): from 12 s to 15 s (both of those: 1 step) on 16 vCPUs (AMD EPYC), summing to 70 s."]}}